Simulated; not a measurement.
{"material": "amorphous Ti₆₇Nb₁₇Ga₉Zr₇ oxide", "nominal_atomic_percent": {"Ga": 2.96, "Nb": 5.59, "O": 67.11, "Ti": 22.04, "Zr": 2.3}, "how_its_cells_were_made": "The learned potential PET-MAD-S 1.6 cooled 6 melts of about 99 atoms (starting temperature 3000 to 3200 K) at 66 to 71 K/ps, with its pressure corrected to DFT's, to 45% of their starting temperature, and then to 300 K in a few ps. VASP, in r²SCAN+rVV10 without spin, then relaxed each glass's atoms and volume at 0 K. Springs kept the hot anions from pairing. So fast a quench leaves more disorder than a real glass has, and the composition may really crystallise or unmix.", "cell": "Number 1 of 6. One cell's values scatter about the glass's.", "atoms_in_the_cell": {"Ga": 3, "Nb": 5, "O": 67, "Ti": 22, "Zr": 3}, "structure": {"method": "A learned potential's quench, last relaxed in r²SCAN+rVV10 by our DFT code.", "cubic_cell_side_angstrom": 10.573, "positions_angstrom": {"Ga": [[1.71, 10.52, 9.45], [4.01, 8.75, 7.49], [10.06, 8.34, 4.12]], "Nb": [[9.12, 7.02, 9.04], [9.96, 8.8, 1.0], [7.77, 3.72, 2.94], [2.08, 7.3, 5.3], [8.86, 1.81, 0.27]], "O": [[6.44, 7.06, 6.08], [0.42, 10.54, 8.0], [1.44, 9.36, 0.28], [6.43, 4.38, 1.33], [6.35, 7.4, 2.51], [0.89, 4.82, 2.29], [4.82, 7.2, 8.2], [7.99, 8.43, 8.15], [4.97, 9.29, 9.85], [7.62, 3.02, 9.87], [9.54, 0.07, 0.88], [5.2, 9.09, 3.84], [9.87, 8.88, 9.56], [5.92, 4.38, 8.55], [4.17, 4.14, 0.25], [1.96, 1.94, 6.9], [8.75, 5.18, 1.79], [1.92, 1.63, 10.2], [1.8, 5.42, 5.51], [1.65, 0.67, 4.42], [3.22, 4.89, 7.69], [9.28, 0.61, 3.85], [0.75, 8.89, 5.44], [10.2, 3.02, 0.66], [4.34, 1.32, 4.41], [5.98, 6.43, 10.54], [6.57, 4.45, 6.11], [0.5, 6.77, 4.08], [1.34, 3.25, 4.69], [3.47, 9.63, 5.76], [3.28, 10.54, 2.08], [9.68, 1.54, 9.05], [8.92, 5.22, 9.76], [7.63, 0.24, 9.69], [7.36, 5.39, 3.83], [8.27, 7.63, 0.41], [2.74, 8.1, 3.57], [7.67, 2.65, 4.63], [6.21, 1.33, 6.07], [8.48, 10.39, 6.82], [9.68, 3.37, 3.44], [6.5, 10.21, 1.63], [2.42, 7.55, 7.12], [8.65, 7.75, 5.29], [0.6, 8.87, 2.5], [2.86, 6.9, 9.91], [0.05, 6.9, 0.39], [1.09, 1.74, 2.3], [4.06, 6.76, 5.17], [0.11, 6.78, 8.16], [0.8, 3.99, 7.61], [8.78, 8.62, 2.72], [9.57, 5.08, 5.35], [1.34, 4.48, 10.32], [5.28, 1.7, 10.29], [4.16, 3.77, 5.76], [5.68, 9.47, 6.85], [2.93, 10.11, 8.16], [5.73, 3.29, 3.37], [10.13, 1.59, 5.88], [7.78, 2.16, 1.78], [8.18, 5.96, 7.58], [4.1, 5.64, 2.79], [3.19, 2.87, 2.18], [8.79, 3.16, 7.37], [7.17, 10.01, 4.73], [3.94, 7.96, 1.44]], "Ti": [[2.89, 1.31, 3.19], [5.99, 0.05, 10.48], [7.97, 5.88, 5.51], [0.12, 1.83, 3.9], [7.22, 6.34, 1.27], [0.39, 4.86, 4.18], [4.59, 4.13, 2.08], [6.95, 9.16, 2.98], [2.44, 8.97, 1.83], [10.43, 5.14, 0.87], [8.28, 1.02, 5.34], [5.72, 3.49, 10.15], [7.87, 4.29, 8.36], [4.55, 7.47, 10.11], [9.07, 10.23, 8.54], [10.5, 2.39, 7.54], [4.45, 7.37, 3.33], [7.34, 8.64, 6.42], [2.33, 3.67, 6.35], [1.67, 2.88, 0.82], [5.75, 2.88, 5.22], [5.17, 10.4, 5.24]], "Zr": [[1.77, 5.76, 8.75], [4.99, 5.6, 6.79], [1.71, 10.51, 6.35]]}}, "density": {"method": "The volume that VASP's r²SCAN+rVV10 gave after the learned potential's quench.", "known_error": "It was 4% from the measured density (root mean square) in 45 oxide glasses and dense films.", "g_per_cm3": 4.32}, "thermal_conductivity": {"method": "Calculated by the harmonic theory of Allen and Feldman, in r²SCAN+rVV10 without spin, by our plane-wave PAW DFT code. That relaxed the cell's atoms again at its volume, to 0.003 eV/Å, and found its force constants by perturbation theory, at 500 eV and Γ. They were interpolated to 4×4×4 wavevectors, with the long-ranged forces of the Born charges. A mode's diffusivity sums its couplings to the others by the heat flux, and we gave that sum's delta function a Gaussian's standard deviation of 1.2 meV, which is four spacings of the lower half of the modes. The modes have Bose–Einstein statistics, and the structure is frozen at every temperature. Anharmonicity, the long free paths of sound waves, any electrons' heat and a film's interfaces are left out.", "known_error": "It usually reads low, and it failed its check on films. For about 55 bulk oxide glasses at room temperature, it gave a median 0.8 of the measured value, and 0.65 to 1.1 for eight in ten. About a quarter of those were measured as diffusivities, which we multiplied by our own heat capacities. For 19 oxide and nitride films the median was 0.8 too, but that range was 0.5 to 1.6, and it predicted the changes between one laboratory's films no better than assuming none. In–Zn and In–Ga–Zn oxides read 0.45 to 0.75, and no oxide of Hf or Zr could be checked. Other temperatures are nearly unchecked, and the cold values can be much lower still, as Si₃N₄'s was at 100 K.", "at_300_k_w_per_m_k": 1.11, "along_x_y_and_z_at_300_k_w_per_m_k": [1.1, 1.18, 1.05], "by_temperature_w_per_m_k": {"100 K": 0.502, "150 K": 0.733, "200 K": 0.902, "250 K": 1.02, "300 K": 1.11, "400 K": 1.22, "500 K": 1.28, "600 K": 1.32}}, "dielectric_response": {"method": "Perturbation theory in r²SCAN+rVV10 by our DFT code, on a shifted 2×2×2 mesh, with the ions' part from the harmonic modes at Γ. One soft mode can dominate that part in a cell.", "known_error": "These weren't themselves checked against measurements. In 356 oxide cells both constants were a median 2% above those of a method in VASP, whose static constant erred by about 25% against measured oxides. That one was 1.6 to 1.8 times too high for five of nine films with much La or Zr, and only 0.4 to 0.6 of the four highest measured constants, those of Nb₂O₅, SrTa₂O₆, LaLuO₃ and a bismuth borate.", "electronic_dielectric_constant": 5.26, "static_dielectric_constant": 26.5, "mean_born_charges_e": {"Ga": 3.47, "Nb": 6.46, "O": -2.6, "Ti": 5.17, "Zr": 5.94}}, "run_times": ["r²SCAN+rVV10 relaxation, perturbation theory with a field and Allen–Feldman sums in our DFT code (100 atoms): 581 s on 16 vCPUs (AMD EPYC)."]}